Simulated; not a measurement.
{"subject": "Diffusion of Ru along the Σ3 (111)[1-10] symmetric tilt boundary of W (bcc)", "series": ["Solutes and the host's own atoms diffusing along the Σ3 (111)[1-10] symmetric tilt boundary of W (bcc), in which the moving element changes", "Diffusion of Ru along grain boundaries of W (bcc), in which the boundary changes", "Diffusion of Ru along the Σ3 (111)[1-10] symmetric tilt boundary of metals, in which the host changes"], "method": "Plane-wave PAW r²SCAN, at a cutoff of 450 eV, with no spin–orbit coupling, zero-point energy, tunnelling or entropy. The periodic cell has 120 sites and one defect, 9.0 Å from its images. Its size is fixed, as are the atoms at its second boundary, 14.1 Å away. The perfect crystal's cell has 128 sites, and meshes that are about as dense. A learned potential proposed the defect's forms and the hops between them, some of several atoms at once, within about 4.5 Å of the boundary. An optimiser of ours then relaxed on r²SCAN's forces the forms that might be lowest, and the forms and saddles of the lowest routes, aiming at 0.03 eV/Å, on 6 k-points and with a Gaussian smearing of 0.25 eV. Those runs had no spin. Hops in which atoms pass from site to site in a ring round the cell were left out. Each relaxed hop was traced from end to end, in steps that move no atom by more than about 1 Å, so a short one may have no points but its ends and its top. No frequencies were calculated. Each energy is a single point on 30 k-points, with a search for lower electronic states, extrapolated from a smearing of 0.15 eV. There the program solves a few k-points and interpolates to the rest, and the search's trials take a coarser mesh. The other methods are such single points on r²SCAN's deciding structures, on 30 k-points, scaled to their own volume of W: PBEsol (360 eV, lengths × 0.9952) and RPBE (360 eV, lengths × 1.0091). Lengths, charges and moments are r²SCAN's. A route is a chain of hops that carries Ru on without end, at least partly along the named direction, and its migration barrier is its highest point over that defect's lowest form. A guest and its vacancy or extra atom travel together, within about half the cell's width, so routes on which they part are left out. Each activation energy counts from the lowest state in its own cell, so where the boundary binds the mover it can have a higher one than the crystal and still carry more. An activation energy adds the cost of forming that defect from the lowest state of Ru in the same cell, with the host's atoms taken from or given to the perfect crystal.", "known_errors": "In random cases without a gap, a second search, twice as hard and on another potential, changed the easiest direction's value by 0.03 eV on average (2% of the mean value), and by over 0.1 eV in 4 of 32, and the other direction's by 0.02 eV on average (1% of the mean value), and by over 0.1 eV in 3 of 32. In tests, mostly of metals' grain boundaries, a new search in a cell of about twice the area changed the easiest direction's value by 0.15 eV on average (8% of the mean value), and by over 0.1 eV in 7 of 12, and the other direction's by 0.13 eV on average (6% of the mean value), and by over 0.1 eV in 3 of 11. One ordered boundary or interface at 0 K isn't a real one, which is more disordered and has many routes.", "lab_check": "This sort missed its lab check, of activation energies in metals. Differences between guests in one metal were off by 0.41 eV, or 148% of their measured size. Differences between metals' self-diffusion were off by 0.50 eV, or 54% of their measured size. Most guests' measurements are of the triple product, which includes segregation, and were compared with the route's top over the guest in the perfect crystal. The median of three of our higher-energy boundaries stood for a polycrystal. Each was taken in its easiest direction, though a real polycrystal needs the harder ones too.", "clean_boundary": {"method": "r²SCAN", "crystal": "bcc", "sigma": 3, "disorientation_deg": 60.0, "energy_J_m2": 2.584, "excess_volume_A": 0.36, "work_of_separation_J_m2": 5.09, "roomiest_hole_radius_A": 2.16, "roomiest_hole_radius_in_the_bulk_A": 1.77, "repeat_in_coincidence_cells": 1, "found_by": "A search of 3,312 trials on interatomic potentials, ranked by the learned PET-MAD, varied the grains' slide, the boundary's number of atoms and its repeat, at the crystal's composition. r²SCAN relaxed the lowest candidates, and this is the lowest of those that ended soundly, or the simplest that ties with it. Another form lies within 3% of its energy."}, "in_the_perfect_crystal": [{"defect": "Ru on a site", "searched": {"PET-MAD": {"starts": 5, "forms": 1}, "r²SCAN": {"forms": 1}}, "forms": [{"form": "A", "Ru": {"neighbours_A": {"W": [2.75, 2.75, 2.75, 2.75, 2.75, 2.76, 2.76, 2.76, 3.14, 3.14, 3.14, 3.14, 3.15, 3.15]}, "next_atom_beyond_those_A": 4.48, "Voronoi_volume_A3": 15.9, "from_the_nearest_W_site_A": 0.0, "Bader_charge_e": -0.75}, "over_the_lowest_form_eV": {"r²SCAN": 0.0}}], "lowest_form_over_the_lowest_state_of_Ru_here_eV": {"r²SCAN": 0.0, "PBEsol": 0.0, "RPBE": 0.0}}, {"defect": "Ru in place of W, with one W vacancy", "searched": {"PET-MAD": {"starts": 25, "forms": 5, "paths": 12}, "r²SCAN": {"forms": 2, "paths": 2, "further_tops_looked_at": 1}}, "forms": [{"form": "A", "Ru": {"neighbours_A": {"W": [2.71, 2.73, 2.73, 2.73, 2.74, 2.74, 2.74, 3.14, 3.14, 3.14, 3.15, 3.15, 3.15]}, "next_atom_beyond_those_A": 4.46, "Voronoi_volume_A3": 17.2, "from_the_nearest_W_site_A": 0.01, "Bader_charge_e": -0.71}, "emptiest_W_site_before_it_was_emptied": {"neighbours_A": {"W": [2.74, 2.74, 2.74, 2.74, 2.74, 2.74, 2.74, 2.74, 3.17, 3.17, 3.17, 3.17, 3.17, 3.17]}, "next_atom_beyond_those_A": 4.48, "Voronoi_volume_A3": 15.9}, "nearest_atom_to_that_site_now_A": 2.7, "Ru_to_that_A": 2.76, "over_the_lowest_form_eV": {"r²SCAN": 0.0}}, {"form": "B", "Ru": {"neighbours_A": {"W": [2.71, 2.71, 2.71, 2.71, 2.78, 2.78, 2.78, 2.78, 3.14, 3.14, 3.14, 3.14, 3.2]}, "next_atom_beyond_those_A": 4.43, "Voronoi_volume_A3": 16.1, "from_the_nearest_W_site_A": 0.04, "Bader_charge_e": -0.85}, "emptiest_W_site_before_it_was_emptied": {"neighbours_A": {"W": [2.74, 2.74, 2.74, 2.74, 2.74, 2.74, 2.74, 2.74, 3.17, 3.17, 3.17, 3.17, 3.17, 3.17]}, "next_atom_beyond_those_A": 4.48, "Voronoi_volume_A3": 15.9}, "nearest_atom_to_that_site_now_A": 2.71, "Ru_to_that_A": 3.13, "over_the_lowest_form_eV": {"r²SCAN": 0.29}}], "lowest_form_over_the_lowest_state_of_Ru_here_eV": {"r²SCAN": 3.04, "PBEsol": 2.91, "RPBE": 2.7}, "main_hops": [{"hop": 1, "between_forms": ["A", "A"], "atoms_that_move_A": [["Ru", 2.77]], "Ru_at_the_top": {"neighbours_A": {"W": [2.66, 2.66, 2.66, 2.66, 2.66, 2.66]}, "next_atom_beyond_those_A": 3.37, "Voronoi_volume_A3": 19.2, "Bader_charge_e": -0.54}, "top_over_its_two_ends_eV": {"r²SCAN": [1.43, 1.43]}, "top_over_the_lowest_form_eV": {"r²SCAN": 1.43}}, {"hop": 2, "between_forms": ["A", "B"], "atoms_that_move_A": [["W", 2.67]], "W_at_the_top": {"neighbours_A": {"W": [2.64, 2.64, 2.7, 2.7, 2.73], "Ru": [2.65]}, "next_atom_beyond_those_A": 3.24, "Voronoi_volume_A3": 19.5, "Bader_charge_e": 0.21}, "top_over_its_two_ends_eV": {"r²SCAN": [1.81, 1.52]}, "top_over_the_lowest_form_eV": {"r²SCAN": 1.81}}], "lowest_route_in_any_direction": {"hops_in_a_repeat": 5, "repeat_A": 2.74, "highest_hop": 2, "migration_barrier_eV": {"r²SCAN": 1.81, "PBEsol": 1.63, "RPBE": 1.59}}}, {"defect": "Ru as an interstitial, or on a site beside an interstitial W atom", "not_calculated": "The learned potential put this defect's forms, and any routes that it found, over 1 eV above another's."}], "at_the_boundary": [{"defect": "Ru on a site", "searched": {"PET-MAD": {"starts": 21, "forms": 5}, "r²SCAN": {"forms": 1}}, "forms": [{"form": "A", "Ru": {"height_A": 1.37, "neighbours_A": {"W": [2.46, 2.53, 2.64, 2.64, 2.64, 2.95, 2.95, 2.95, 2.98, 2.98, 2.98]}, "next_atom_beyond_those_A": 4.21, "Voronoi_volume_A3": 15.5, "from_the_nearest_W_site_A": 0.12, "Bader_charge_e": -1.0}, "over_the_lowest_form_eV": {"r²SCAN": 0.0}}], "lowest_form_over_the_lowest_state_of_Ru_here_eV": {"r²SCAN": 0.0, "PBEsol": 0.0, "RPBE": 0.0}}, {"defect": "Ru in place of W, with one W vacancy", "searched": {"PET-MAD": {"starts": 86, "forms": 69, "paths": 129}, "r²SCAN": {"forms": 7, "paths": 5, "further_tops_looked_at": 5}}, "forms": [{"form": "A", "Ru": {"height_A": 1.39, "neighbours_A": {"W": [2.44, 2.46, 2.64, 2.7, 2.7, 2.91, 2.92, 2.93, 2.93, 2.95, 2.95]}, "next_atom_beyond_those_A": 4.15, "Voronoi_volume_A3": 15.1, "from_the_nearest_W_site_A": 0.15, "Bader_charge_e": -0.98}, "emptiest_W_site_before_it_was_emptied": {"height_A": 1.24, "neighbours_A": {"W": [2.49, 2.62, 2.7, 2.7, 2.7, 2.87, 2.87, 2.87, 3.07, 3.07, 3.07]}, "next_atom_beyond_those_A": 4.15, "Voronoi_volume_A3": 16.0}, "nearest_atom_to_that_site_now_A": 2.02, "Ru_to_that_A": 4.48, "over_the_lowest_form_eV": {"r²SCAN": 0.0}}, {"form": "B", "Ru": {"height_A": 1.38, "neighbours_A": {"W": [2.77, 2.77, 2.78, 2.78, 2.79, 2.79, 3.11, 3.17, 3.2, 3.25, 3.3, 3.33]}, "next_atom_beyond_those_A": 3.73, "Voronoi_volume_A3": 19.0, "from_the_nearest_W_site_A": 0.74, "Bader_charge_e": -0.5}, "emptiest_W_site_before_it_was_emptied": {"height_A": 1.24, "neighbours_A": {"W": [2.49, 2.62, 2.7, 2.7, 2.7, 2.87, 2.87, 2.87, 3.07, 3.07, 3.07]}, "next_atom_beyond_those_A": 4.15, "Voronoi_volume_A3": 16.0}, "nearest_atom_to_that_site_now_A": 2.01, "Ru_to_that_A": 2.19, "over_the_lowest_form_eV": {"r²SCAN": 1.06}}, {"form": "C", "Ru": {"height_A": 1.96, "neighbours_A": {"W": [2.63, 2.71, 2.73, 2.73, 2.74, 3.1, 3.15, 3.17, 3.2, 3.21, 3.23, 3.23, 3.23]}, "next_atom_beyond_those_A": 3.87, "Voronoi_volume_A3": 18.6, "from_the_nearest_W_site_A": 0.07, "Bader_charge_e": -0.56}, "emptiest_W_site_before_it_was_emptied": {"height_A": 2.0, "neighbours_A": {"W": [2.7, 2.7, 2.7, 2.74, 2.74, 2.74, 2.75, 3.19, 3.19, 3.19, 3.27, 3.27, 3.27]}, "next_atom_beyond_those_A": 4.0, "Voronoi_volume_A3": 17.4}, "nearest_atom_to_that_site_now_A": 1.58, "Ru_to_that_A": 4.46, "host_atoms_well_off_their_sites": 3, "over_the_lowest_form_eV": {"r²SCAN": 1.48}}], "lowest_form_over_the_lowest_state_of_Ru_here_eV": {"r²SCAN": 1.42, "PBEsol": 1.35, "RPBE": 1.33}, "main_hops": [{"hop": 1, "between_forms": ["B", "A"], "atoms_that_move_A": [["W", 2.33], ["Ru", 2.19]], "Ru_at_the_top": {"height_A": 1.41, "neighbours_A": {"W": [2.71, 2.71, 2.73, 2.73, 2.88, 2.93, 2.94, 2.94]}, "next_atom_beyond_those_A": 3.34, "Voronoi_volume_A3": 19.0, "Bader_charge_e": -0.55}, "top_over_its_two_ends_eV": {"r²SCAN": [0.08, 1.13]}, "top_over_the_lowest_form_eV": {"r²SCAN": 1.13}}, {"hop": 2, "between_forms": ["C", "one that isn't listed"], "atoms_that_move_A": [["W", 1.34], ["W", 0.98], ["W", 0.9]], "W_at_the_top": {"height_A": 1.38, "neighbours_A": {"W": [2.68, 2.7, 2.72, 2.72, 2.74, 2.79, 2.81, 3.01, 3.07, 3.36, 3.36, 3.43]}, "next_atom_beyond_those_A": 4.15, "Voronoi_volume_A3": 17.6, "Bader_charge_e": 0.02}, "top_over_the_lowest_form_eV": {"r²SCAN": 1.7}}, {"hop": 3, "between_forms": ["C", "B"], "atoms_that_move_A": [["W", 1.52], ["W", 1.13], ["W", 0.88]], "W_at_the_top": {"height_A": 1.39, "neighbours_A": {"W": [2.66, 2.69, 2.72, 2.73, 2.74, 2.77, 2.77, 3.02, 3.36, 3.42, 3.43], "Ru": [3.03]}, "next_atom_beyond_those_A": 4.14, "Voronoi_volume_A3": 17.5, "Bader_charge_e": 0.03}, "top_over_its_two_ends_eV": {"r²SCAN": [0.27, 0.69]}, "top_over_the_lowest_form_eV": {"r²SCAN": 1.75}}], "lowest_route_along_[1-10]": {"hops_in_a_repeat": 10, "repeat_A": {"[1-10]": 2.24, "[11-2]": 3.88}, "highest_hop": 3, "migration_barrier_eV": {"r²SCAN": 1.75, "PBEsol": 1.64, "RPBE": 1.46}}, "lowest_route_along_[11-2]": {"hops_in_a_repeat": 10, "repeat_A": {"[1-10]": 2.24, "[11-2]": 3.88}, "highest_hop": 3, "migration_barrier_eV": {"r²SCAN": 1.75, "PBEsol": 1.64, "RPBE": 1.46}}}, {"defect": "Ru as an interstitial, or on a site beside an interstitial W atom", "searched": {"PET-MAD": {"starts": 95, "forms": 18, "paths": 356}, "r²SCAN": {"forms": 5, "paths": 3, "further_tops_looked_at": 1}}, "forms": [{"form": "A", "Ru": {"height_A": 2.72, "neighbours_A": {"W": [2.32, 2.32, 2.65, 2.65, 2.65, 2.89, 2.89, 2.9, 2.9, 2.9, 2.9]}, "next_atom_beyond_those_A": 3.95, "Voronoi_volume_A3": 14.0, "from_the_nearest_W_site_A": 0.72, "Bader_charge_e": -0.98}, "W_atom_farthest_off_a_site": {"height_A": 0.4, "neighbours_A": {"Ru": [2.32], "W": [2.56, 2.68, 2.68, 2.69, 2.8, 2.8, 2.8, 3.05, 3.05, 3.05]}, "next_atom_beyond_those_A": 3.51, "Voronoi_volume_A3": 14.9, "from_the_nearest_W_site_A": 1.6}, "Ru_to_that_A": 2.32, "host_atoms_well_off_their_sites": 4, "over_the_lowest_form_eV": {"r²SCAN": 0.0}}, {"form": "B", "Ru": {"height_A": 2.74, "neighbours_A": {"W": [2.69, 2.69, 2.69, 2.95, 2.98, 2.98, 2.98, 3.0, 3.01, 3.19, 3.19, 3.19, 3.2]}, "next_atom_beyond_those_A": 3.67, "Voronoi_volume_A3": 18.2, "from_the_nearest_W_site_A": 0.28, "Bader_charge_e": -0.56}, "W_atom_farthest_off_a_site": {"height_A": 0.37, "neighbours_A": {"W": [2.35, 2.54, 2.68, 2.68, 2.71, 2.77, 2.84, 2.84, 3.01, 3.04, 3.05]}, "next_atom_beyond_those_A": 3.51, "Voronoi_volume_A3": 15.0, "from_the_nearest_W_site_A": 1.63}, "Ru_to_that_A": 3.71, "host_atoms_well_off_their_sites": 4, "over_the_lowest_form_eV": {"r²SCAN": 1.44}}], "lowest_form_over_the_lowest_state_of_Ru_here_eV": {"r²SCAN": 0.39, "PBEsol": 0.49, "RPBE": 0.44}, "main_hops": [{"hop": 1, "between_forms": ["A", "B"], "atoms_that_move_A": [["Ru", 2.48], ["W", 2.44]], "Ru_at_the_top": {"height_A": 2.72, "neighbours_A": {"W": [2.47, 2.62, 2.62, 2.79, 2.79, 2.79, 2.8, 3.0, 3.01]}, "next_atom_beyond_those_A": 3.55, "Voronoi_volume_A3": 17.5, "Bader_charge_e": -0.65}, "top_over_its_two_ends_eV": {"r²SCAN": [2.04, 0.59]}, "top_over_the_lowest_form_eV": {"r²SCAN": 2.04}}], "lowest_route_along_[1-10]": {"highest_hop": 1, "migration_barrier_eV": {"r²SCAN": 2.04, "PBEsol": 1.97, "RPBE": 1.83}}, "lowest_route_along_[11-2]": {"highest_hop": 1, "migration_barrier_eV": {"r²SCAN": 2.04, "PBEsol": 1.97, "RPBE": 1.83}}}], "result": {"in the perfect crystal": {"carried_in_r²SCAN_by": "Ru in place of W, with one W vacancy", "activation_energy_eV": {"r²SCAN": 4.84, "PBEsol": 4.55, "RPBE": 4.29}}, "along [1-10]": {"carried_in_r²SCAN_by": "Ru as an interstitial, or on a site beside an interstitial W atom", "activation_energy_eV": {"r²SCAN": 2.43, "PBEsol": 2.46, "RPBE": 2.27}}, "along [11-2]": {"carried_in_r²SCAN_by": "Ru as an interstitial, or on a site beside an interstitial W atom", "activation_energy_eV": {"r²SCAN": 2.43, "PBEsol": 2.46, "RPBE": 2.27}}, "segregation_energy_eV_negative_if_bound": {"r²SCAN": -1.53, "PBEsol": -1.47, "RPBE": -1.4}, "easiest_top_over_the_lowest_state_in_the_perfect_crystal_eV": {"r²SCAN": 0.9, "PBEsol": 0.99, "RPBE": 0.87}, "easiest_direction_less_the_perfect_crystal_eV": {"r²SCAN": -2.42, "PBEsol": -2.08, "RPBE": -2.02}, "agreement": "The methods agree on the sign. In r²SCAN, PBEsol and RPBE the activation energy is lower along the boundary. They span 0.40 eV, or 17% of the largest.", "with_the_segregation_energy_counted": {"about": "That difference plus the segregation energy is the change in the activation energy of the flux of Ru, while it's dilute and in equilibrium with the perfect crystal. A strongly bound one soon fills its sites, and then gains less.", "easiest_direction_less_the_perfect_crystal_eV": {"r²SCAN": -3.95, "PBEsol": -3.55, "RPBE": -3.42}, "agreement": "The methods agree on the sign. In r²SCAN, PBEsol and RPBE that flux has a lower activation energy along the boundary. They span 0.53 eV, or 13% of the largest."}, "log10_rates": {"about": "The common logarithm of (kT/h) exp(−E/kT), per second, with that activation energy as E. The prefactor is assumed, and entropies and correlation are left out, so it may be off by a few powers of ten.", "at_100_C": {"easiest direction": {"r²SCAN": -19.9, "PBEsol": -20.3, "RPBE": -17.8, "spread": 2.5}, "perfect crystal": {"r²SCAN": -52.5, "PBEsol": -48.6, "RPBE": -45.1, "spread": 7.4}}, "at_400_C": {"easiest direction": {"r²SCAN": -5.0, "PBEsol": -5.3, "RPBE": -3.8, "spread": 1.5}, "perfect crystal": {"r²SCAN": -23.1, "PBEsol": -20.9, "RPBE": -19.0, "spread": 4.1}}}}, "structures": {"of": "Ru as an interstitial, or on a site beside an interstitial W atom, at the boundary, relaxed in r²SCAN", "cell_A": [[8.9633, 0.0, 0.0], [4.4816, 7.7624, 0.0], [0.0, 0.0, 28.1601]], "boundary_at_z_A": 14.08, "symbols": "W W W W W W W W W W W W W W W W W W W W W W W W W W W W W W W W W W W W W W W W W W W W W W W W W W W W W W W W W W W W W W W W W W W W W W W W W W W W W W W W W W W W W W W W W W W W W W W W W W W W W W W W W W W W W W W W W W W W W W W W Ru", "lowest_form_A": [[0.0, 0.0, 0.0], [4.48, 2.59, 1.24], [2.24, 1.29, 2.0], [2.24, 1.29, 26.16], [4.48, 2.59, 26.92], [2.24, 3.88, 0.0], [6.72, 6.47, 1.24], [4.48, 5.18, 2.0], [4.48, 5.18, 26.16], [6.72, 6.47, 26.92], [4.48, 0.0, 0.0], [8.96, 2.59, 1.24], [6.72, 1.29, 2.0], [6.72, 1.29, 26.16], [8.96, 2.59, 26.92], [6.72, 3.88, 0.0], [11.2, 6.47, 1.24], [8.96, 5.18, 2.0], [8.96, 5.18, 26.16], [11.2, 6.47, 26.92], [0.0, 0.0, 2.88], [4.48, 2.59, 3.85], [2.25, 1.29, 4.72], [0.0, -0.01, 5.63], [4.48, 2.59, 6.58], [2.26, 1.29, 7.44], [0.0, -0.02, 8.38], [4.48, 2.58, 9.33], [2.26, 1.28, 10.09], [0.0, -0.06, 11.36], [4.48, 2.58, 13.38], [2.25, 1.29, 12.63], [-0.0, -0.02, 14.34], [2.25, 1.28, 15.27], [4.48, 2.59, 16.14], [-0.0, -0.01, 17.07], [2.25, 1.29, 17.99], [4.48, 2.59, 18.89], [0.0, -0.0, 19.8], [2.24, 1.29, 20.71], [4.48, 2.59, 21.61], [0.0, -0.0, 22.53], [2.24, 1.29, 23.44], [4.48, 2.59, 24.32], [-0.0, 0.0, 25.28], [2.24, 3.88, 2.88], [6.72, 6.47, 3.85], [4.48, 5.17, 4.72], [2.25, 3.89, 5.63], [6.72, 6.47, 6.58], [4.48, 5.18, 7.46], [2.26, 3.89, 8.38], [6.73, 6.47, 9.33], [4.48, 5.17, 10.09], [2.29, 3.91, 11.36], [6.72, 6.47, 13.38], [4.48, 5.17, 12.62], [2.25, 3.89, 14.34], [4.48, 5.17, 15.24], [6.72, 6.47, 16.14], [2.25, 3.88, 17.07], [4.48, 5.17, 17.98], [6.72, 6.47, 18.89], [2.24, 3.88, 19.8], [4.48, 5.17, 20.71], [6.72, 6.47, 21.61], [2.24, 3.88, 22.53], [4.48, 5.18, 23.44], [6.72, 6.47, 24.32], [2.24, 3.88, 25.28], [4.48, 0.0, 2.88], [8.96, 2.59, 3.83], [6.72, 1.29, 4.72], [4.48, -0.0, 5.64], [8.96, 2.59, 6.48], [6.71, 1.29, 7.44], [4.48, 0.0, 8.41], [8.96, 2.59, 9.04], [6.71, 1.29, 10.08], [4.48, -0.0, 11.36], [8.96, 2.58, 13.68], [6.71, 1.28, 12.63], [4.48, -0.0, 14.3], [6.71, 1.28, 15.27], [8.96, 2.58, 16.23], [4.48, -0.0, 17.06], [6.71, 1.29, 17.99], [8.96, 2.59, 18.91], [4.48, -0.0, 19.8], [6.72, 1.29, 20.71], [8.96, 2.59, 21.61], [4.48, -0.0, 22.53], [6.72, 1.29, 23.44], [8.96, 2.59, 24.32], [4.48, 0.0, 25.28], [6.72, 3.88, 2.88], [11.2, 6.47, 3.85], [8.96, 5.18, 4.72], [6.72, 3.89, 5.63], [11.2, 6.47, 6.58], [8.96, 5.19, 7.44], [6.71, 3.89, 8.38], [11.2, 6.47, 9.33], [8.96, 5.19, 10.08], [6.67, 3.91, 11.36], [11.2, 6.47, 13.38], [8.96, 5.18, 12.63], [6.71, 3.89, 14.34], [8.96, 5.19, 15.27], [11.2, 6.46, 16.14], [6.71, 3.88, 17.07], [8.96, 5.18, 17.99], [11.2, 6.47, 18.89], [6.72, 3.88, 19.8], [8.96, 5.18, 20.71], [11.2, 6.47, 21.61], [6.72, 3.88, 22.53], [8.96, 5.18, 23.44], [11.2, 6.47, 24.32], [6.72, 3.88, 25.28], [8.96, 2.59, 11.36]], "top_of_the_easiest_route_A": [[0.0, 0.0, 0.0], [4.48, 2.59, 1.24], [2.24, 1.29, 2.0], [2.24, 1.29, 26.16], [4.48, 2.59, 26.92], [2.24, 3.88, 0.0], [6.72, 6.47, 1.24], [4.48, 5.18, 2.0], [4.48, 5.18, 26.16], [6.72, 6.47, 26.92], [4.48, 0.0, 0.0], [8.96, 2.59, 1.24], [6.72, 1.29, 2.0], [6.72, 1.29, 26.16], [8.96, 2.59, 26.92], [6.72, 3.88, 0.0], [11.2, 6.47, 1.24], [8.96, 5.18, 2.0], [8.96, 5.18, 26.16], [11.2, 6.47, 26.92], [0.0, 0.0, 2.89], [4.48, 2.59, 3.84], [2.24, 1.29, 4.73], [0.01, 0.0, 5.64], [4.49, 2.59, 6.57], [2.24, 1.29, 7.46], [0.01, -0.01, 8.44], [4.5, 2.59, 9.31], [2.33, 1.31, 10.08], [-1.64, -1.03, 11.36], [4.5, 2.59, 13.4], [2.33, 1.31, 12.63], [0.01, -0.01, 14.27], [2.24, 1.29, 15.25], [4.49, 2.59, 16.15], [0.01, 0.0, 17.06], [2.24, 1.29, 17.98], [4.48, 2.59, 18.89], [0.0, 0.0, 19.8], [2.24, 1.29, 20.71], [4.48, 2.59, 21.61], [0.0, -0.0, 22.53], [2.24, 1.29, 23.44], [4.48, 2.59, 24.32], [0.0, 0.0, 25.28], [2.24, 3.88, 2.88], [6.72, 6.47, 3.84], [4.49, 5.17, 4.72], [2.24, 3.87, 5.63], [6.71, 6.48, 6.58], [4.49, 5.18, 7.44], [2.26, 3.84, 8.38], [6.75, 6.47, 9.35], [4.54, 5.1, 10.06], [2.24, 3.88, 11.36], [6.76, 6.47, 13.36], [4.54, 5.1, 12.65], [2.26, 3.84, 14.34], [4.49, 5.18, 15.27], [6.72, 6.47, 16.13], [2.24, 3.87, 17.07], [4.49, 5.17, 17.99], [6.72, 6.47, 18.89], [2.24, 3.88, 19.8], [4.48, 5.17, 20.71], [6.72, 6.47, 21.61], [2.24, 3.88, 22.53], [4.48, 5.17, 23.44], [6.72, 6.47, 24.32], [2.24, 3.88, 25.28], [4.48, -0.0, 2.88], [8.96, 2.59, 3.84], [6.72, 1.3, 4.72], [4.47, 0.0, 5.63], [8.97, 2.58, 6.57], [6.73, 1.3, 7.44], [4.46, 0.02, 8.37], [8.98, 2.6, 9.31], [6.7, 1.36, 10.07], [4.55, 0.01, 11.36], [8.98, 2.6, 13.4], [6.7, 1.36, 12.64], [4.46, 0.01, 14.34], [6.73, 1.3, 15.27], [8.97, 2.58, 16.14], [4.47, 0.0, 17.07], [6.72, 1.3, 17.99], [8.96, 2.59, 18.89], [4.48, -0.0, 19.8], [6.72, 1.29, 20.71], [8.96, 2.59, 21.61], [4.48, -0.0, 22.53], [6.72, 1.29, 23.44], [8.96, 2.59, 24.32], [4.48, 0.0, 25.28], [6.72, 3.88, 2.88], [11.2, 6.47, 3.83], [8.96, 5.17, 4.73], [6.72, 3.88, 5.64], [11.21, 6.47, 6.49], [8.94, 5.16, 7.43], [6.75, 3.9, 8.4], [11.16, 6.43, 9.04], [9.01, 5.2, 10.09], [6.8, 3.92, 11.36], [11.16, 6.43, 13.67], [9.01, 5.2, 12.62], [6.75, 3.9, 14.31], [8.94, 5.16, 15.28], [11.21, 6.47, 16.23], [6.72, 3.88, 17.06], [8.96, 5.17, 17.98], [11.21, 6.47, 18.91], [6.72, 3.88, 19.8], [8.96, 5.17, 20.71], [11.2, 6.47, 21.61], [6.72, 3.88, 22.53], [8.96, 5.17, 23.44], [11.2, 6.47, 24.32], [6.72, 3.88, 25.28], [9.09, 0.7, 11.36]]}, "run_times": ["search for forms and paths on the learned potential PET-MAD, 23 runs (119 to 129 atoms): 1 to 2,058 s each on 8 vCPUs (AMD EPYC 9755).", "search for forms and paths on the learned potential PET-MAD, 2 runs (119 to 121 atoms): 749 to 1,936 s each on 16 vCPUs (AMD EPYC 9755).", "force constants on the learned potential PET-MAD, from which DFT's optimiser starts, 12 runs (119 to 121 atoms): 30 to 139 s each on 8 vCPUs (AMD EPYC 9755).", "r²SCAN relaxations of forms, paths and saddles in the DFT code, 16 runs (119 to 121 atoms): 9 to 131 s each on one H100.", "r²SCAN single point, with a search for lower electronic states, in the DFT code, 17 runs (119 to 128 atoms): 34 to 74 s each on one H100.", "PBEsol stresses of the perfect crystal, for its lattice, in the DFT code (1 atoms): 4 s on 16 vCPUs (AMD EPYC).", "PBEsol single point, with a search for lower electronic states, in the DFT code, 9 runs (119 to 128 atoms): 15 to 29 s each on one H100.", "RPBE stresses of the perfect crystal, for its lattice, in the DFT code (1 atoms): 5 s on 16 vCPUs (AMD EPYC).", "RPBE single point, with a search for lower electronic states, in the DFT code, 9 runs (119 to 128 atoms): 17 to 33 s each on one H100.", "PBEsol single point, with a search for lower electronic states, in the DFT code (120 atoms): 26 s on one H200.", "RPBE single point, with a search for lower electronic states, in the DFT code (120 atoms): 20 s on one H200.", "r²SCAN relaxations of forms, paths and saddles in the DFT code, 5 runs (127 to 128 atoms): 359 to 1,385 s each on 8 vCPUs (AMD EPYC 9755).", "PBEsol single point, with a search for lower electronic states, in the DFT code (128 atoms): 95 s on 16 vCPUs (AMD EPYC).", "RPBE single point, with a search for lower electronic states, in the DFT code (128 atoms): 134 s on 16 vCPUs (AMD EPYC)."]}